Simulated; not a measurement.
{"material": "amorphous As₃₀Ge₂₀Sb₂₀Te₃₀", "nominal_atomic_percent": {"As": 30.0, "Ge": 20.0, "Sb": 20.0, "Te": 30.0}, "how_its_cells_were_made": "A learned potential (a NEP) cooled 6 melts of about 100 atoms (starting temperature 1200 K) at 0.7 K/ps, under 0.3 GPa, and another, PET-MAD, annealed them. VASP, in r²SCAN+rVV10 without spin, then relaxed each glass's atoms and volume at 0 K. The melts were cooled under a load, which was chosen to bring six trial glasses near their measured densities. So fast a quench leaves more disorder than a real glass has, and the composition may really crystallise or unmix.", "cells": 6, "density": {"method": "The volume that VASP's r²SCAN+rVV10 gave after the learned potential's quench.", "known_error": "It was about 4% under the measured density in 32 chalcogenide glasses and films.", "g_per_cm3": 5.42}, "thermal_conductivity": {"method": "Calculated by the harmonic theory of Allen and Feldman, in r²SCAN+rVV10 without spin, by our plane-wave PAW DFT code. That relaxed each cell's atoms again at its volume, to 0.003 eV/Å, and found its force constants by perturbation theory, at 300 eV and Γ. They were interpolated to 4×4×4 wavevectors, with the long-ranged forces of the Born charges. Those forces are left out in cells 2, 4 and 6, and the levels there are smeared by 0.05 eV. A mode's diffusivity sums its couplings to the others by the heat flux, and we gave that sum's delta function a Gaussian's standard deviation of 0.35 to 0.37 meV, which is four spacings of the lower half of the modes. The modes have Bose–Einstein statistics, and the structure is frozen at every temperature. Anharmonicity, the long free paths of sound waves, any electrons' heat and a film's interfaces are left out.", "known_error": "It usually reads low, and it failed its check on changes. For about 35 chalcogenide glasses and films at room temperature, it gave a median of about 0.75 of the measured value, and 0.6 to 1.15 for eight in ten. Most bulk selenides read about 0.7, as did Ge₂Sb₂Te₅, the best-measured film, while one laboratory's films and two Te-rich glasses mostly read high. It followed the changes among bulk Ge–Ga–Se glasses, but among like tellurides it did worse than assuming none. Other temperatures are unchecked, and many such glasses soften or crystallise below 600 K.", "numerical_tests": "In tests on about ten chalcogenide cells, another k-point moved the value at 300 K by up to 4%, and the recommended 500 eV by about 1% at most. Leaving out the Born charges' forces lowered it by 2 to 6%. VASP's force constants, with our own sum, gave 7% more in one cell. Twice the atoms moved GeSe₂'s by −1 ± 3%.", "cautions": ["Some of these results are doubtful; see the notes after them."], "at_300_k_w_per_m_k": 0.146, "its_standard_error_over_the_cells": 0.002, "by_cell_at_300_k_w_per_m_k": {"1": 0.144, "2": 0.154, "3": 0.148, "4": 0.141, "5": 0.146, "6": 0.144}, "thermal_diffusivity_at_300_k_mm2_per_s": 0.112, "by_temperature_w_per_m_k": {"100 K": 0.136, "150 K": 0.142, "200 K": 0.144, "250 K": 0.146, "300 K": 0.146, "400 K": 0.147, "500 K": 0.147, "600 K": 0.147}, "notes_on_the_results": {"cautions": ["In cell 2, some interpolated modes away from Γ are imaginary, and are left out.", "Cell 2: Its response to a field was very uneven, or off by over 10% by the program's estimate, so it was run again without the field."]}}, "minimum_thermal_conductivity": {"method": "Cahill and Pohl's formula, for comparison, with the speeds of sound from Voigt's averages of VASP's r²SCAN+rVV10 elastic constants. For those a learned potential proposed how the ions follow a strain.", "known_error": "It reads high. For about 35 chalcogenides, the value at 300 K was a median 1.3 times the measured one, and 1.1 to 2.1 for eight in ten. Such cells' Young's moduli average about 14% under the measured ones, so the speeds are probably a little low.", "longitudinal_and_transverse_speeds_km_per_s": [2.52, 1.37], "at_300_k_w_per_m_k": 0.29, "at_high_temperature_w_per_m_k": 0.3}, "thermodynamics": {"method": "Our harmonic sums over the same r²SCAN+rVV10 modes of our DFT code, at constant volume.", "known_error": "They weren't checked against measurements. They leave out anharmonicity, expansion, the glass transition and the configurational entropy.", "heat_capacity_j_per_g_k": {"100 K": 0.187, "150 K": 0.217, "200 K": 0.23, "250 K": 0.237, "300 K": 0.241, "400 K": 0.245, "500 K": 0.247, "600 K": 0.248}, "vibrational_entropy_at_300_k_j_per_k_and_mole_of_atoms": 43.6, "zero_point_energy_mev_per_atom": 23.2}, "vibrations": {"method": "Our sums over the same harmonic r²SCAN+rVV10 modes and Allen–Feldman diffusivities of our DFT code, with the cells pooled. A participation ratio is 1 where all atoms share a mode's energy equally.", "known_error": "They weren't checked against measurements. In four cells of various glasses, VASP's wavenumbers agreed within about 5 cm⁻¹ (root mean square). So small a cell describes the lowest band poorly, and overstates a localised mode's participation ratio.", "columns": ["per cent of the modes", "their mean diffusivity in mm²/s", "per cent of the conductivity at 300 K", "their mean participation ratio at Γ", "per cent of the infrared intensity at Γ, by the Born charges of cells 1, 3 and 5"], "by_wavenumber_per_cm": {"0 to 20": [2.1, 0.541, 10.8, 0.32, 0.8], "20 to 40": [9.1, 0.292, 24.5, 0.4, 3.9], "40 to 60": [12.8, 0.211, 25.1, 0.43, 6.3], "60 to 80": [12.8, 0.153, 18.0, 0.45, 7.5], "80 to 100": [9.9, 0.105, 9.5, 0.4, 9.9], "100 to 120": [5.8, 0.062, 3.2, 0.29, 10.5], "120 to 140": [5.9, 0.04, 2.1, 0.2, 12.3], "140 to 160": [7.6, 0.032, 2.1, 0.18, 10.4], "160 to 180": [6.9, 0.023, 1.4, 0.14, 9.9], "180 to 200": [6.6, 0.018, 1.0, 0.11, 8.2], "200 to 220": [7.0, 0.018, 1.0, 0.11, 7.4], "220 to 240": [6.8, 0.014, 0.8, 0.1, 7.4], "240 to 260": [4.9, 0.009, 0.3, 0.07, 4.3], "260 to 280": [1.7, 0.003, 0.0, 0.05, 1.2], "280 to 300": [0.1, 0.0, 0.0, 0.03, 0.1]}}, "dielectric_response": {"method": "Perturbation theory in r²SCAN+rVV10 by our DFT code, on one shifted k-point, with the ions' part from the harmonic modes at Γ. One soft mode can dominate that part in a cell, so these are medians over cells 1, 3 and 5.", "known_error": "These weren't checked against measurements, and defect levels in a quenched cell's gap can inflate them. In 99 chalcogenide cells the electronic constant was a median 6% above that of a method in VASP, and the static one 9%. In cells 1, 3 and 5, the program warned that the k-points may be too few for this response.", "electronic_dielectric_constant": 20.5, "static_dielectric_constant": 36.1, "mean_born_charges_e": {"As": -0.5, "Ge": 1.66, "Sb": 1.84, "Te": -1.83}}, "run_times": ["r²SCAN+rVV10 relaxation, perturbation theory with a field and Allen–Feldman sums in our DFT code, 4 runs (100 atoms): 1,037 to 1,223 s each on 16 vCPUs (AMD EPYC).", "r²SCAN+rVV10 relaxation, perturbation theory and Allen–Feldman sums in our DFT code, 3 runs (100 atoms): 875 to 1,091 s each on 16 vCPUs (AMD EPYC)."]}